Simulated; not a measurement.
{"formula": "Mg6ZnCoO8", "space_group": "P4/mmm", "property": "Bader charges", "method": {"name": "r²SCAN+U (U = 2.3 eV on Co), with Bader's analysis of the density", "program": "our DFT code", "known_error": "In our tests on over 100 crystals, our DFT code's and VASP's mean charges of an element differed by 0.01 e in the median, and by about 0.3 e at most, in perchlorates, where our DFT code's match a calculation with all the electrons."}, "notes": ["Sites are numbered by element in the order of the structure's list, and are given only where an element's atoms differ by 0.05 e or more.", "A Bader charge is not an oxidation state: in a salt it's usually smaller, and in an alloy it also counts how the atoms share the space.", "Our own script averages the atoms' charges, and gives any maximum of the density on a bond between two like atoms of a non-metal or metalloid to those atoms.", "The remaining notes are on the crystal's structure and ground state.", "In our tests on oxides, the gap in r²SCAN with a U missed measured ones by 0.5 eV on average, and was about as often too wide as too narrow.", "r²SCAN+U can choose the wrong magnetic order, or give one to a crystal that really has none."], "values": {"mean_charges_e": {"Mg": 1.75, "Zn": 1.31, "Co": 1.33, "O": -1.64}, "charges_of_unlike_sites_e": {"O1": -1.48, "O2": -1.74, "O3": -1.67, "O4": -1.67}, "mean_basin_volumes_Å3": {"Mg": 4.5, "Zn": 8.3, "Co": 8.7, "O": 13.3}}, "structure": {"cell": {"a": 4.223, "c": 8.436}, "sites": [["Mg", "1a", 0, 0, 0], ["Mg", "1c", 0.5, 0.5, 0], ["Mg", "4i", 0, 0.5, 0.2506], ["Zn", "1b", 0, 0, 0.5], ["Co", "1d", 0.5, 0.5, 0.5], ["O", "2e", 0, 0.5, 0.5], ["O", "2f", 0, 0.5, 0], ["O", "2g", 0, 0, 0.2477], ["O", "2h", 0.5, 0.5, 0.2476]], "relaxed_in": "r²SCAN+U (U = 2.3 eV on Co)", "starting_structure": "a calculated one from the Alexandria database"}, "ground_state": {"method": "r²SCAN+U", "program": "our DFT code", "energy_above_hull_meV_per_atom": 14, "magnetic_order": "antiferromagnetic"}, "run_times": {"this_property": ["Our DFT code, r²SCAN+U single point with Bader charges (32 atoms, 140 k-points, spin-polarised): 2.4 min on 16 vCPUs (Intel Xeon)."]}}